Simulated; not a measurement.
{"material": "amorphous SiO₂/largely crystalline HfO₂ with an oxide layer of 50% P and 50% Tc", "family": "dipole layers between amorphous silica and largely crystalline hafnia", "design": {"dopant": "P", "codopant": "Tc", "share": 50}, "added_cations_1e14_per_cm2": {"P": 3.63, "Tc": 3.63}, "method": "Learned potentials made this structure. NEP89 quenched the two films, and PET-MAD relaxed them, and then, with every mass set to 25 u, melted the middle of the stack at 5000 K, held it at 3200 K for 4.5 ps, cooled it to 1400 K in 9 ps and then to 100 K, and relaxed it. r²SCAN at 500 eV (PAW, Γ point, dipole correction) then relaxed it for up to 12 steps, towards 0.12 eV/Å. Atoms tagged 0 stayed where the potentials put them, and those tagged 2 moved as one body. The undoped stacks' and crystalline oxides' values were calculated beforehand in the DFT code, with the same PAW files. A threshold shift is the vacuum step of a blank, which is the same stack with a layer of HfO₂, less this stack's. In trials with P alone, no chain of bonds joined the silica to the hafnia in 3 of 16 cells. The shift of such a cell is that of two separate faces with the oxide between them, and not of a bonded gate stack. In trials with Tc alone, no chain of bonds joined the silica to the hafnia in 8 of 11 cells. The shift of such a cell is that of two separate faces with the oxide between them, and not of a bonded gate stack.", "check_against_measurements": "This method missed its check: for six elements, differences between mean shifts were 0.32 V off, where 0.25 was allowed and predicting no change gives 0.44. That supports a large change's direction, and not its size. The other quantities are unchecked. No measured shift was compared for P. No measured shift was compared for Tc.", "limits": "There is no silicon channel, gate metal or fixed charge, and the layer was put at the interface by hand. The potentials have no explicit long-range electrostatics. PET-MAD's energies favour large dipoles more than r²SCAN's do, so it probably exaggerates differences between layers. The slab's free faces can set its gap. The melt's height is fixed by an assumed volume for each oxide, which the added thickness mostly repeats.", "note": "This is one small glass. Its step scatters from glass to glass by 0.6 to 1.2 V, depending on the layer, so only the mean of many is a prediction. A state's shares are as the DFT code divides it among the atoms, and another division would give other shares.", "zero_of_the_shifts": "The blank only adds HfO₂ to HfO₂, which should shift nothing, yet its vacuum step lies 0.26 ± 0.05 V from that of the stack with no layer, for an unknown cause. So the zero of these shifts is unsure by about that much, and those from the blank were mostly more negative than the measured ones.", "r2SCAN": {"vacuum_step_hafnia_less_silica_eV": -1.426, "slab_gap_eV": 0.53, "highest_filled_state_shares": {"Si": 0.0, "O": 0.94, "Hf": 0.05, "P": 0.0, "Tc": 0.0}, "lowest_empty_state_shares": {"Si": 0.0, "O": 0.44, "Hf": 0.05, "P": 0.0, "Tc": 0.51}, "threshold_shift_V": 0.022, "largest_force_left_eV_per_angstrom": 0.501, "dopants": {"P": {"effective_coordination_number": 3.9, "oxygen_bond_angstrom": 1.54, "share_of_its_oxygens_on_Si": 0.0, "share_of_its_oxygens_on_Hf": 0.73}, "Tc": {"effective_coordination_number": 4.14, "oxygen_bond_angstrom": 1.745, "share_of_its_oxygens_on_Si": 0.0, "share_of_its_oxygens_on_Hf": 0.5}}, "Si_O_Si_bridges": 48, "oxygens_on_one_Si": 0, "O_O_bonds": 0}, "structure_from_the_learned_potentials": {"cell_angstrom": [10.5, 10.5, 31.0], "elements": "Si O Si O O Si Si O Si O O O O Si O Si O O O O Si O Si O O Si Si Si O O O O Si O O Si O O O Si O O O Si O Si O O O O O O O Si Si O O O O O O O Si Si Si O Si O O Si O O O Hf O O O Hf Hf O Hf O O O O O O O O O O Hf O O O Hf O O O Hf O O O O O Hf O O O Hf O Hf O Hf Hf O Hf O O O O O Hf Hf O Hf Hf O O O Hf O Hf Hf O O Hf O O O Hf O Hf Hf O O O O O P P P O O Tc O O O O O Tc O Tc O O O O O O O O O O Tc O P", "tags": "00001100011011111111101000011110101011010100110101001100111000000000110012211121221212212221111111212211222122122122121112221111221221122122211111111111111111111111111111111111", "positions_angstrom": [[4.75, 7.036, 8.458], [2.42, 5.132, 5.712], [0.911, 1.338, 5.977], [9.968, 1.146, 5.208], [8.297, 0.614, 11.793], [7.339, 5.635, 9.116], [4.015, 5.354, 6.089], [6.361, 6.863, 8.668], [9.177, 10.267, 5.641], [10.268, 8.113, 9.715], [5.625, 0.634, 11.66], [8.077, 5.046, 7.81], [1.96, 3.852, 12.298], [4.232, 0.682, 10.823], [6.363, 4.618, 9.939], [0.14, 8.216, 11.311], [3.101, 4.468, 10.055], [9.632, 7.198, 12.116], [4.535, 0.761, 9.223], [2.165, 8.808, 9.077], [1.731, 4.676, 9.211], [4.184, 5.686, 7.698], [2.933, 8.437, 10.456], [8.884, 2.545, 7.922], [4.571, 6.675, 5.301], [6.017, 2.934, 6.064], [1.333, 4.062, 6.305], [7.001, 1.353, 11.207], [1.748, 7.808, 11.424], [7.319, 5.426, 12.28], [3.469, 9.798, 11.137], [9.097, 10.41, 7.281], [0.463, 3.579, 11.657], [2.568, 8.235, 5.32], [3.442, 2.039, 11.201], [8.727, 3.839, 6.949], [0.005, 9.767, 11.793], [7.035, 1.278, 9.573], [7.56, 3.459, 5.86], [8.84, 5.809, 11.716], [10.188, 4.301, 6.312], [7.027, 2.87, 11.76], [1.618, 2.688, 5.471], [0.97, 7.788, 8.673], [1.395, 6.229, 8.881], [9.842, 0.67, 11.308], [4.386, 8.223, 7.397], [0.058, 2.018, 11.874], [6.209, 0.022, 7.316], [9.857, 0.743, 9.696], [0.701, 8.116, 7.138], [10.209, 9.089, 5.12], [0.559, 3.946, 10.071], [3.351, 3.645, 11.436], [6.171, 10.5, 5.686], [0.667, 1.459, 7.576], [8.566, 5.976, 10.12], [4.775, 4.207, 12.033], [4.108, 7.408, 9.934], [5.818, 1.536, 5.225], [7.659, 10.104, 5.11], [1.819, 3.884, 7.827], [4.148, 8.184, 5.775], [5.887, 1.155, 8.426], [1.2, 8.951, 5.834], [4.926, 4.071, 5.672], [9.696, 1.158, 8.166], [5.078, 9.391, 5.185], [9.814, 4.591, 12.202], [6.338, 4.315, 11.542], [1.77, 10.483, 5.846], [5.759, 2.565, 7.635], [4.281, 5.964, 19.496], [4.299, 2.593, 25.465], [0.298, 9.597, 23.877], [9.001, 5.705, 21.329], [3.902, 10.42, 22.083], [2.965, 7.619, 19.678], [6.965, 7.843, 24.362], [3.592, 6.111, 13.686], [4.301, 6.092, 25.464], [3.156, 0.844, 25.887], [2.043, 9.389, 20.346], [5.598, 7.842, 25.835], [10.382, 7.835, 20.276], [0.301, 6.095, 23.877], [5.549, 9.596, 23.878], [8.834, 3.06, 21.491], [0.346, 4.343, 25.832], [8.075, 2.593, 24.074], [8.077, 6.094, 24.072], [2.475, 4.11, 20.247], [6.742, 7.786, 22.158], [8.289, 2.759, 18.858], [4.085, 4.534, 21.701], [5.286, 6.153, 21.564], [9.754, 0.492, 21.325], [8.061, 1.578, 16.144], [8.405, 4.344, 25.885], [0.408, 6.266, 21.792], [5.546, 2.595, 23.878], [3.157, 7.844, 25.886], [1.453, 4.768, 18.127], [4.342, 7.916, 21.252], [0.296, 2.592, 23.874], [9.55, 2.592, 25.461], [3.154, 4.344, 25.89], [1.797, 7.286, 17.906], [5.596, 4.342, 25.834], [9.553, 9.592, 25.465], [6.397, 0.974, 22.198], [9.55, 6.092, 25.462], [0.349, 0.844, 25.834], [7.917, 4.254, 20.364], [1.714, 4.344, 24.361], [2.827, 9.594, 24.075], [4.702, 10.364, 17.972], [5.549, 6.093, 23.877], [9.334, 8.074, 22.374], [1.586, 7.82, 22.356], [1.249, 4.329, 22.16], [8.407, 0.845, 25.889], [4.301, 9.594, 25.464], [6.964, 0.844, 24.363], [4.539, 8.241, 18.323], [0.262, 9.353, 21.699], [8.407, 7.538, 20.666], [6.727, 6.222, 19.993], [2.824, 2.594, 24.076], [2.828, 6.092, 24.075], [5.327, 2.775, 21.853], [5.597, 0.845, 25.836], [1.713, 0.843, 24.36], [5.702, 6.441, 18.154], [0.139, 1.926, 17.19], [8.076, 9.594, 24.081], [1.715, 7.844, 24.36], [2.962, 0.75, 18.951], [8.406, 7.841, 25.888], [0.348, 7.845, 25.833], [6.963, 4.344, 24.36], [6.615, 4.392, 22.121], [5.771, 9.588, 21.682], [0.079, 2.267, 21.69], [9.01, 5.239, 18.898], [7.359, 9.582, 20.208], [3.74, 3.907, 15.24], [1.609, 0.754, 22.121], [2.571, 0.984, 13.883], [1.169, 6.015, 17.372], [7.825, 9.628, 18.694], [8.844, 5.346, 17.39], [5.803, 4.368, 17.793], [3.511, 2.276, 21.1], [2.519, 10.119, 14.872], [3.637, 10.31, 16.291], [4.828, 10.419, 20.009], [5.412, 1.836, 17.811], [6.646, 9.887, 17.751], [8.342, 8.209, 18.567], [2.986, 0.511, 20.714], [0.935, 9.861, 15.382], [3.448, 5.547, 15.24], [5.979, 3.139, 19.904], [10.144, 6.237, 16.972], [1.897, 6.062, 20.391], [3.035, 8.773, 13.995], [3.718, 3.388, 18.759], [4.591, 6.339, 16.283], [8.879, 0.211, 18.39], [1.743, 5.887, 15.849], [8.979, 3.999, 16.702], [7.583, 6.139, 17.065], [8.995, 1.973, 17.47], [1.078, 2.724, 20.078], [5.192, 3.166, 18.513]]}, "structure_after_r2SCAN": {"cell_angstrom": [10.5, 10.5, 31.0], "elements": "Si O Si O O Si Si O Si O O O O Si O Si O O O O Si O Si O O Si Si Si O O O O Si O O Si O O O Si O O O Si O Si O O O O O O O Si Si O O O O O O O Si Si Si O Si O O Si O O O Hf O O O Hf Hf O Hf O O O O O O O O O O Hf O O O Hf O O O Hf O O O O O Hf O O O Hf O Hf O Hf Hf O Hf O O O O O Hf Hf O Hf Hf O O O Hf O Hf Hf O O Hf O O O Hf O Hf Hf O O O O O P P P O O Tc O O O O O Tc O Tc O O O O O O O O O O Tc O P", "tags": "00001100011011111111101000011110101011010100110101001100111000000000110012211121221212212221111111212211222122122122121112221111221221122122211111111111111111111111111111111111", "positions_angstrom": [[4.75, 7.036, 8.458], [2.42, 5.132, 5.712], [0.911, 1.338, 5.977], [9.968, 1.146, 5.208], [8.295, 0.643, 11.803], [7.338, 5.635, 9.115], [4.015, 5.354, 6.089], [6.361, 6.863, 8.668], [9.177, 10.267, 5.641], [10.268, 8.111, 9.716], [5.624, 0.634, 11.663], [8.077, 5.046, 7.81], [1.964, 3.868, 12.294], [4.234, 0.692, 10.82], [6.359, 4.632, 9.953], [0.134, 8.226, 11.308], [3.11, 4.474, 10.049], [9.632, 7.208, 12.117], [4.534, 0.759, 9.223], [2.152, 8.824, 9.083], [1.741, 4.682, 9.205], [4.184, 5.686, 7.698], [2.931, 8.453, 10.451], [8.884, 2.545, 7.922], [4.571, 6.675, 5.301], [6.017, 2.934, 6.064], [1.333, 4.062, 6.305], [6.992, 1.365, 11.207], [1.746, 7.836, 11.434], [7.323, 5.437, 12.293], [3.469, 9.808, 11.143], [9.097, 10.41, 7.281], [0.468, 3.593, 11.65], [2.568, 8.235, 5.32], [3.469, 2.061, 11.209], [8.727, 3.839, 6.949], [-0.012, 9.775, 11.794], [7.031, 1.287, 9.576], [7.56, 3.459, 5.86], [8.838, 5.817, 11.719], [10.188, 4.301, 6.312], [6.997, 2.882, 11.759], [1.618, 2.688, 5.471], [0.97, 7.788, 8.673], [1.411, 6.236, 8.882], [9.836, 0.683, 11.304], [4.386, 8.223, 7.397], [0.055, 2.034, 11.858], [6.209, 0.022, 7.316], [9.849, 0.742, 9.696], [0.701, 8.116, 7.138], [10.209, 9.089, 5.12], [0.565, 3.967, 10.07], [3.358, 3.666, 11.438], [6.171, 10.5, 5.686], [0.667, 1.459, 7.576], [8.561, 5.98, 10.126], [4.764, 4.258, 12.051], [4.099, 7.418, 9.928], [5.818, 1.536, 5.225], [7.659, 10.104, 5.11], [1.819, 3.884, 7.827], [4.148, 8.184, 5.775], [5.887, 1.155, 8.426], [1.2, 8.951, 5.834], [4.926, 4.071, 5.672], [9.696, 1.158, 8.166], [5.078, 9.391, 5.185], [9.817, 4.6, 12.198], [6.329, 4.338, 11.555], [1.77, 10.483, 5.846], [5.759, 2.565, 7.635], [4.243, 7.072, 19.325], [4.115, 3.563, 25.334], [0.115, 10.567, 23.745], [8.884, 6.65, 21.106], [3.722, 11.382, 21.97], [2.891, 8.566, 19.494], [6.781, 8.813, 24.231], [3.759, 6.651, 13.601], [4.118, 7.062, 25.332], [2.972, 1.814, 25.755], [1.866, 10.412, 20.192], [5.414, 8.812, 25.703], [10.054, 8.952, 20.054], [0.117, 7.065, 23.745], [5.365, 10.566, 23.747], [8.633, 4.054, 21.41], [0.162, 5.313, 25.7], [7.891, 3.563, 23.942], [7.893, 7.064, 23.94], [2.198, 5.063, 20.11], [6.562, 8.768, 22.034], [8.187, 3.511, 18.755], [3.9, 5.502, 21.512], [5.11, 7.109, 21.435], [9.489, 1.462, 21.294], [7.978, 2.323, 16.007], [8.221, 5.314, 25.753], [0.246, 7.235, 21.666], [5.362, 3.565, 23.746], [2.973, 8.814, 25.754], [1.254, 5.625, 18.133], [4.171, 8.904, 21.124], [0.112, 3.562, 23.742], [9.367, 3.562, 25.33], [2.971, 5.314, 25.758], [1.697, 8.104, 17.721], [5.413, 5.312, 25.703], [9.37, 10.562, 25.333], [6.186, 1.95, 22.058], [9.366, 7.062, 25.33], [0.165, 1.814, 25.702], [7.745, 5.156, 20.189], [1.53, 5.314, 24.229], [2.643, 10.564, 23.943], [4.457, 11.454, 17.807], [5.366, 7.063, 23.746], [9.188, 8.969, 22.273], [1.388, 8.82, 22.198], [1.076, 5.31, 22.021], [8.224, 1.815, 25.758], [4.117, 10.564, 25.332], [6.78, 1.814, 24.232], [4.427, 9.321, 18.167], [0.046, 10.337, 21.564], [8.197, 8.474, 20.61], [6.609, 7.102, 19.935], [2.64, 3.564, 23.944], [2.644, 7.062, 23.943], [5.1, 3.767, 21.739], [5.413, 1.815, 25.704], [1.53, 1.813, 24.228], [5.785, 7.57, 18.034], [0.023, 2.664, 17.114], [7.892, 10.564, 23.949], [1.532, 8.814, 24.229], [2.767, 1.798, 18.796], [8.223, 8.811, 25.757], [0.164, 8.815, 25.701], [6.779, 5.314, 24.229], [6.413, 5.347, 21.992], [5.582, 10.574, 21.574], [-0.152, 3.211, 21.603], [8.831, 6.025, 18.679], [7.185, 10.585, 20.084], [3.967, 4.856, 15.528], [1.421, 1.702, 21.972], [2.181, 0.843, 13.579], [1.08, 6.804, 17.24], [7.499, 10.554, 18.553], [8.748, 6.106, 17.161], [5.744, 5.426, 17.785], [3.241, 3.22, 20.966], [2.234, 10.43, 14.99], [3.406, 11.198, 16.125], [4.599, 11.406, 19.868], [5.172, 2.925, 17.635], [6.417, 11.105, 17.644], [7.537, 9.004, 18.357], [2.818, 1.459, 20.567], [0.708, 10.39, 15.68], [3.52, 6.431, 15.226], [5.826, 4.036, 19.797], [10.076, 6.988, 16.769], [1.755, 7.075, 20.257], [2.762, 8.832, 14.652], [3.59, 4.497, 18.7], [4.618, 7.385, 16.182], [8.783, 0.857, 18.224], [1.755, 6.493, 15.804], [8.894, 4.72, 16.543], [7.549, 6.932, 16.748], [8.875, 2.712, 17.361], [0.822, 3.662, 19.976], [5.043, 4.225, 18.413]]}, "run_times": ["melt and quench of 2 cells with the learned potential PET-MAD, 64 runs (176 atoms): 3,109 to 8,227 s each on 4 vCPUs (AMD EPYC, Intel Xeon).", "r²SCAN relaxation, 126 runs (176 atoms): 161 to 2,006 s each on 16 vCPUs (AMD EPYC, Intel Xeon).", "HSE06 single point, 3 runs (176 atoms): 823 to 1,023 s each on 16 vCPUs (AMD EPYC)."]}